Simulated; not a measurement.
{"formula": "MnScInS3", "space_group": "Cmcm", "property": "magnetocrystalline anisotropy and orbital moments", "method": {"name": "r²SCAN with spin–orbit coupling, in the projected form, by second variation", "program": "dft", "known_error": "On insulators with first-row d³ or high-spin d⁵ ions in our tests, it missed the measured anisotropy by up to 0.35 meV per magnetic atom. On eight of those in the DFT code, second variation missed by up to 0.13 meV, which was half of that crystal's measured value, and gave the wrong sign for one with a tiny anisotropy. r²SCAN has no unique form for spins that can tilt. On 60 random magnets with small cells, in the DFT code but with older PAW data and coarser k-meshes, the spin–orbit part in its multicollinear form, which we trust less, differed from the projected form's by a median of 21%, and had the other sign for 6. In the projected form, second variation came within 10% of self-consistent runs for 56 of the 58 of those that had both."}, "notes": ["The anisotropy is for 0 K, and includes the dipolar energy. We haven't tested the orbital moments against measurements.", "The remaining notes are on the crystal's structure and ground state.", "r²SCAN can choose the wrong magnetic order, or give one to a crystal that really has none."], "caution": "Some of these results are doubtful; see the notes after them.", "values": {"anisotropy_constant_MJ_per_m3": 0.071, "anisotropy_energy_meV_per_magnetic_atom": 0.059, "easy_axis": "[0.10 1 0]", "hard_axis": "c", "direction_is_clear_of_the_known_error": false, "orbital_moments_μB": {"spins along [0.10 1 0]": {"Mn": 0.008}, "spins along [1 −0.01 0]": {"Mn": 0.007}}}, "structure": {"cell": {"a": 3.764, "b": 13.744, "c": 10.255}, "sites": [["Mn", "4c", 0, 0.4275, 0.25], ["Sc", "4a", 0, 0, 0], ["In", "4c", 0, 0.7163, 0.25], ["S", "4c", 0, 0.0414, 0.25], ["S", "8f", 0, 0.373, 0.0347]], "relaxed_in": "r²SCAN", "starting_structure": "a calculated one from the Alexandria database"}, "ground_state": {"method": "r²SCAN", "program": "dft", "energy_above_hull_meV_per_atom": 93, "magnetic_order": "antiferromagnetic"}, "notes_on_the_results": {"notes": ["In the calculated order, spins are opposed in all of the Mn–Mn pairs at 3.76 Å. The real crystal's pattern can be another.", "Spin–orbit coupling is added to the collinear state by second variation. In r²SCAN the spin moments within atomic spheres are Mn ±3.96 μB. Without spin–orbit coupling, and on a rough k-mesh, the gap is about 1.3 eV.", "The easiest direction comes out as [0.10 1 0]. Spins along [1 −0.01 0] cost 0.059 meV per magnetic atom more, and along c, the hardest, 0.099. The barrier between the first two is K = 0.071 MJ/m³. In our tests on insulators semilocal functionals have missed by as much as this K, so which direction is easiest is in some doubt. The order has less symmetry than the crystal, and this is for the domain whose spins are reversed by the shortest step along [1 −1 0] and kept by that along [110].", "In meV per magnetic atom, the energy along [1 −0.01 0] less that along [0.10 1 0] is made of +0.003 from spin–orbit coupling in second variation and +0.056 from the dipolar fields between the atoms (without a sample's shape). Half the change in each element's spin–orbit energy is Mn −0.004, Sc +0.000, In −0.002, S +0.009. That splits what two elements cause together equally between them, and would add up to the first part if second order were exact.", "Orbital moments are means over a site's atoms, projected on orthogonalised (Löwdin) atomic orbitals, in second variation, and positive where parallel to the atom's spin.", "The dipolar part is summed over the spin density of the run without spin–orbit coupling. It leaves out each atom's field on itself, taking an atom to be all the points that lie nearest to it. With touching spheres as the atoms, it would be +0.057 meV per magnetic atom, in place of +0.056.", "In its projected form, r²SCAN sees the spin density only along the direction that is being tested, so a tilt of the spins away from that direction has no exchange field.", "The finest k-mesh has 160 points, with a smearing of 0.05 eV. The directions are compared by their free energies at that smearing. The PAW data and the cutoff, of 528 eV, are the defaults of the DFT code.", "The remaining notes are on the crystal's structure and ground state.", "Without a U, the gap in r²SCAN of a compound with moments on an open d shell can be several times too narrow."]}, "run_times": {"this_property": ["r²SCAN single point (24 atoms, 20 k-points, spin-polarised): 25 s on 8 vCPUs (Intel Xeon).", "NumPy and SciPy, dipolar sum over the spin density: 24 s on 8 vCPUs (Intel Xeon).", "r²SCAN single point with force-theorem magnetic anisotropy, continued from the converged state, 2 runs (24 atoms, 20 k-points, spin-polarised): 85 s and 4.0 min (160-point k-mesh for the non-self-consistent bands) on 8 vCPUs (Intel Xeon).", "Together these used 50 vCPU-minutes."]}}